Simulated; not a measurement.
{"formula": "Cu2CdGeSe2S2", "space_group": "Fmm2", "property": "point defect", "of": {"defect": "Ge vacancy"}, "method": {"name": "HSE06 supercell at one k-point, with the atoms held where r²SCAN left them after a search in PBEsol, and corrected for its size", "program": "VASP 6.6.1, with our DFT code for the band gap and the permittivities, and pydefect 0.10.1 for the correction"}, "notes": ["Charges from +2 to −4 were calculated, in a supercell of 48 atoms whose images lie 10.4 Å apart. There, at one mean-value k-point, away from Γ, VASP relaxed 44 defect structures with PBEsol, and then, with r²SCAN, the best at each charge that the defect held. A relaxation stops, often at its first step in the second functional, once it is predicted to gain under 4 meV more in the first or 8 meV in the second, and that gain is counted. One that runs out of steps may have up to 50 meV left. The size correction (after Kumagai and Oba) uses a static permittivity of 11.3 to 11.8 by axis, from our DFT code's perturbation theory with r²SCAN. That functional gives this crystal a direct gap of only 0.48 eV, so the permittivity is a rough one, from a coarse k-mesh that avoids the points of high symmetry.", "VASP then ran HSE06 on six of the defect's structures and on the perfect cell, with the atoms held. Those are the states that were stable in r²SCAN or might become so, and the hybrid hasn't tested any other charge. The valence-band top is the perfect cell's highest level, moved by r²SCAN's step from its k-point to the true top, and the gap of 1.2 eV is HSE06's by our DFT code.", "At a charge of −2 or above, the vacancy's holes can bond the anions around it in many ways. So further starting structures brought those anions together, or moved one towards the empty site. The most promising new structures, if any, were also relaxed in r²SCAN, and count where it finds them clearly lower. A still lower one isn't ruled out.", "The remaining notes are on the crystal's structure and ground state.", "r²SCAN puts Cu's and Ag's filled d levels too high, so such a compound's gap is typically 0.6 to 1.1 eV too narrow, and can close."], "caution": "Some of these results are doubtful; see the notes after them.", "structure": {"cell": {"a": 7.944, "b": 7.976, "c": 10.792}, "sites": [["Cu", "8b", 0.25, 0.25, 0], ["Cd", "4a", 0, 0, 0.228], ["Ge", "4a", 0, 0, 0.7329], ["Se", "8c", 0, 0.2324, 0.8714], ["S", "8d", 0.2248, 0, 0.6024]], "relaxed_in": "r²SCAN", "starting_structure": "a calculated one from the Open Quantum Materials Database"}, "values": {"host_band_gap_eV": 1.22, "stable_charges": null, "transition_levels": [{"charges": "+2/+1", "above_valence_band_eV": 0.39, "below_conduction_band_eV": 0.83}, {"charges": "+1/-1", "above_valence_band_eV": null, "below_conduction_band_eV": null}, {"charges": "-1/-2", "above_valence_band_eV": 0.86, "below_conduction_band_eV": 0.36}]}, "ground_state": {"method": "r²SCAN", "program": "our DFT code", "energy_above_hull_meV_per_atom": 16, "magnetic_order": "none"}, "notes_on_the_results": {"notes": ["The study in r²SCAN has these doubts. The closed shell at a charge of 0 came out unstable beside a stable open one, from whose structure it wasn't started. So a lower form or spin of it may have been missed, and its energy and levels aren't settled. That charge may be the lowest in mid-gap, so the energy there isn't settled. The closed shell at a charge of −4 didn't come out stable, but may be, since in r²SCAN the size correction and the valence-band top's move to HSE06's come to over two thirds of its level's height. The hybrid ran only on its structures, so a level beside a charge of 0 isn't settled here either.", "As the Fermi level rises through the gap, the defect's charge seems to go from +2 to +1, then −1, then −2. (+2/+1) lies 0.39 eV above the valence-band top and 0.83 eV below the conduction-band bottom. (+1/−1) isn't settled, and came out 0.66 eV above the valence-band top and 0.56 eV below the conduction-band bottom. It takes more than one electron at once, but there the charge 0 lies 0.10 eV higher, so near that a negative U isn't shown. (−1/−2) lies 0.86 eV above the valence-band top and 0.36 eV below the conduction-band bottom.", "Counting from the valence-band top, the study from r²SCAN's energies, in the same gap, has (+2/+1) at 0.44 eV; (+1/−1) at 0.53 eV; (−1/−3) at 0.94 eV. Not all of that study's levels are settled.", "At a charge of −2, with two unpaired electrons and 51% of the atoms' spin on two Se, one S and one Cu, its 2 nearest S (at first 2.27 Å away) move by under 0.05 Å on average, and its 2 nearest Se (at first 2.38 Å away) move about 0.15 Å inwards. At a charge of −1, with one unpaired electron and 35% of the atoms' spin on one Se, its 2 nearest S (at first 2.27 Å away) move by up to 0.4 Å inwards, and its 2 nearest Se (at first 2.38 Å away) move by up to 0.7 Å inwards, and one S and one Se have formed a bond of 2.32 Å. At a charge of +1, with one unpaired electron and 73% of the atoms' spin on two Se and two S, one Se atom nearby moves 2.4 Å, into the empty site, and then has 2 S at 2.40 Å and 1 Se at 2.57 Å. At a charge of +2, one Se atom nearby moves 2.3 Å, into the empty site, and then has 2 S at 2.33 Å and 1 Se at 2.48 Å.", "Each charge's spin was chosen at a k-point that splits degenerate levels, and in PBEsol unless another came close there, so a higher one may be the true one. At a charge of +1 and +2 it has in effect become Se on Ge's site beside a vacancy of Se. No barrier to that change was calculated, so a plain vacancy may persist, with other levels. Only the nearest neighbours are listed, so longer bonds may be left out."], "on_the_method": {"known_error": "This sort of defect wasn't checked systematically, but donors' levels deeper than 0.1 eV were 0.3 eV from measured ones on average, and anion vacancies' 0.5 eV."}}, "run_times": {"this_property": ["Our DFT code, r²SCAN single point (8 atoms, 4×4×4 k-mesh): 10 s on 4 vCPUs (Intel Xeon).", "Our DFT code, HSE06 single point with band energies (8 atoms, 5×5×5 k-mesh, bands at 2 k-points): 1.7 min on 16 vCPUs (Intel Xeon).", "Our DFT code, r²SCAN single point with band energies (8 atoms, 5×5×5 k-mesh, bands at 4 k-points): 13 s on 4 vCPUs (Intel Xeon).", "Our DFT code, r²SCAN DFPT permittivity and Born charges with their ground state (8 atoms, 4×4×4 k-mesh): 14 min on 4 vCPUs (Intel Xeon).", "Our DFT code, r²SCAN DFPT Γ-point phonons with their ground state (8 atoms, 4×4×4 k-mesh): 67 s on 16 vCPUs (Intel Xeon).", "pydefect, finite-size charge corrections, 47 runs: 2 to 3 s each on 4 vCPUs, summing to 95 s.", "Its runs, timed or not, include those on the perfect crystal, and the semilocal search for the defect's structures."]}}